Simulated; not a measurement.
{"material": "amorphous Al₂Si₂O₇ on monolayer MoSe₂", "family": "amorphous insulators on monolayer channels", "design": {"channel": "MoSe2", "host": "Si", "guest": "Al", "share": 0.5, "nitrogen": 0}, "what": "one periodic stack of amorphous Al₂Si₂O₇ and monolayer MoSe₂, with two interfaces", "formula": "Al26Mo12H8O95Se24Si26", "method": "A stack is periodic, with one perfect trigonal prismatic sheet of 12 formula units between the two faces of a film of the insulator. The film was melted and quenched alone by the learned potential PET-MAD, with every mass set to 25 u, and four hydrogens on each face, which extra anions balance (two H₂O in an oxide). Restraints kept it within 21 Å, the anions apart, and each hydrogen on an anion near its face. That potential, with D3's dispersion, laid the sheet on the film and set the stack's height. Then r²SCAN+rVV10 relaxed its atoms for up to about eight steps at Γ, and r²SCAN at one other k-point lined up the sheet and the film's middle by the potentials at their atoms. The insulator's edges are medians over 6 cells of the glass alone, which PET-MAD quenched and r²SCAN relaxed. They are from PBE0 with 1/ε∞ of exact exchange, in one snapshot of PET-MAD's zero-point and 300 K vibrations. The sheet is cut from the 2H crystal, as r²SCAN+rVV10 relaxes that. Its edges are the free sheet's in HSE06, each moved as spin–orbit coupling moves r²SCAN's. The code is our DFT code, but for the crystal, the spin–orbit shifts and the glass's ε∞, which are VASP's.", "check_against_measurements": {"summary": "This method failed its check, against 20 barriers for holes by photoemission on MoS₂ and WS₂ of one or more layers. A change of insulator was 1.31 eV off (root mean square), where 0.5 was allowed and predicting no change gives 1.28. The values were 1.0 eV off, and the worst, one each of TiO₂ and ZnO, 2.5 eV. Three changes of channel on silica were 0.95 eV off, against 0.57. Six conduction edges by internal photoemission were from 0.4 eV too low to 1.4 eV too high. These figures are from before hydrogen was tethered to the anions in the melt. The channel's gap, which the barrier for electrons subtracts, is unchecked, as are the density, the permittivity and the bonds.", "properties": {}}, "caveats": ["The barriers rest on the dipoles of the film's faces, which the potential and the assumed amount of hydrogen set, and the standard errors leave that out. The potential feels no long-range field, and nothing keeps a film unpolarised. So a stack's barriers are for the film's middle, between faces whose own can differ by 2 eV. An insulator that is grown on a sheet may meet it quite differently, and its screening of the sheet's gap isn't included.", "A stack has a gap if r²SCAN gives it over 0.3 eV at its one k-point. The others are averaged in, and the mean is unsound if they are the majority.", "By our own rule, a cell is partly crystallised if its cations' strongest Bragg peak is over half a perfect crystal's. Glassy ones have 0.15 to 0.4 of it, and some lie between.", "The hybrid's gaps of these glasses can miss those of real films by about 2 eV either way. Silica's is 9.9 eV against a measured 8.9 (Afanas'ev and Stesmans, 2000).", "The quick quench leaves defects in some films, such as molecules of water, or silicon with under four anions."], "this_stack": {"electron_barrier_ev": 1.176, "hole_barrier_ev": 5.579, "r2scan_gap_at_one_k_point_ev": 1.992}, "mean_of_all_stacks": {"electron_barrier_ev": 2.171, "hole_barrier_ev": 4.585, "percent_with_a_gap": 100.0}, "partly_crystallised": false, "strongest_bragg_peak_of_the_cations": 0.187, "closest_pair_across_without_hydrogen": {"atoms": "Se–O", "angstrom": 2.83}, "hydrogens_on_no_anion": 0, "oxygens_with_two_or_more_hydrogens": 0, "silicons_with_under_four_anions": 0, "quench_ps": 14.1, "structure_from_learned_potential": {"lattice_angstrom": [[11.46, 0.0, 0.0], [-5.73, 9.924, 0.0], [0.0, 0.0, 27.094]], "sites_fractional": [["Mo", 0.1529, 0.6688, 0.0652], ["Se", 0.8205, 0.3365, 0.0035], ["Se", 0.8179, 0.3349, 0.1258], ["Mo", 0.3189, 0.0023, 0.0648], ["Se", 0.9866, 0.6687, 0.0036], ["Se", 0.9856, 0.6683, 0.1259], ["Mo", 0.1515, 0.169, 0.0657], ["Se", 0.8181, 0.8345, 0.0043], ["Se", 0.8199, 0.8362, 0.1262], ["Mo", 0.3169, 0.5006, 0.0663], ["Se", 0.986, 0.1695, 0.0043], ["Se", 0.984, 0.1687, 0.1266], ["Mo", 0.4843, 0.8361, 0.0655], ["Se", 0.153, 0.5018, 0.0042], ["Se", 0.1515, 0.5025, 0.1269], ["Mo", 0.485, 0.3352, 0.0653], ["Se", 0.1518, 0.0032, 0.0043], ["Se", 0.152, 0.0014, 0.1259], ["Mo", 0.6537, 0.6685, 0.066], ["Se", 0.3176, 0.3354, 0.0045], ["Se", 0.3186, 0.3351, 0.127], ["Mo", 0.8195, 0.0025, 0.0651], ["Se", 0.4854, 0.6669, 0.0063], ["Se", 0.4857, 0.67, 0.1269], ["Mo", 0.6515, 0.1708, 0.064], ["Se", 0.3189, 0.8352, 0.0038], ["Se", 0.3188, 0.8362, 0.1264], ["Mo", 0.8192, 0.5018, 0.0648], ["Se", 0.4839, 0.1694, 0.0032], ["Se", 0.4855, 0.1687, 0.1259], ["Mo", 0.9857, 0.835, 0.0648], ["Se", 0.6517, 0.5023, 0.0042], ["Se", 0.653, 0.5012, 0.1264], ["Mo", 0.9858, 0.3357, 0.0653], ["Se", 0.6516, 0.0017, 0.0045], ["Se", 0.6516, 0.0049, 0.1246], ["O", 0.0945, 0.2797, 0.8632], ["Si", 0.9607, 0.077, 0.5161], ["Al", 0.3436, 0.4667, 0.4751], ["Si", 0.72, 0.0994, 0.7853], ["Al", 0.8042, 0.0168, 0.2665], ["Al", 0.4613, 0.7889, 0.7465], ["Si", 0.2446, 0.3385, 0.8411], ["Al", 0.0919, 0.8033, 0.3296], ["O", 0.7453, 0.6398, 0.7806], ["Si", 0.6269, 0.3992, 0.6637], ["O", 0.7762, 0.8821, 0.3022], ["O", 0.7284, 0.2873, 0.354], ["O", 0.186, 0.2511, 0.334], ["Si", 0.624, 0.4883, 0.7699], ["O", 0.8108, 0.9787, 0.5356], ["O", 0.3947, 0.078, 0.5939], ["O", 0.6379, 0.3021, 0.4521], ["Si", 0.5517, 0.2149, 0.8023], ["O", 0.446, 0.7141, 0.8079], ["O", 0.1598, 0.6119, 0.6692], ["O", 0.8836, 0.1902, 0.3794], ["O", 0.5204, 0.4746, 0.4845], ["O", 0.7155, 0.113, 0.4549], ["O", 0.4389, 0.1291, 0.8448], ["Al", 0.3589, 0.7194, 0.4918], ["Si", 0.6007, 0.6353, 0.5017], ["Al", 0.0659, 0.822, 0.7823], ["O", 0.5606, 0.9393, 0.5935], ["O", 0.991, 0.3594, 0.3121], ["O", 0.9629, 0.4367, 0.826], ["O", 0.2064, 0.4021, 0.2448], ["Si", 0.5433, 0.0051, 0.4549], ["O", 0.382, 0.624, 0.7207], ["O", 0.5392, 0.0728, 0.509], ["O", 0.461, 0.5007, 0.6013], ["O", 0.0639, 0.7549, 0.5294], ["O", 0.266, 0.2107, 0.8312], ["Si", 0.1959, 0.8291, 0.4963], ["O", 0.5621, 0.8765, 0.689], ["O", 0.3328, 0.8375, 0.7293], ["Si", 0.8068, 0.7632, 0.3132], ["Al", 0.4019, 0.5582, 0.3624], ["Al", 0.8109, 0.0875, 0.5829], ["O", 0.7364, 0.8399, 0.8296], ["O", 0.7021, 0.6206, 0.2858], ["O", 0.0866, 0.7683, 0.7239], ["Al", 0.9756, 0.2982, 0.8334], ["O", 0.2324, 0.1631, 0.4279], ["O", 0.7582, 0.8573, 0.7325], ["O", 0.9979, 0.1939, 0.5604], ["O", 0.2721, 0.5617, 0.3279], ["O", 0.5094, 0.4077, 0.24], ["Si", 0.8345, 0.2453, 0.3326], ["O", 0.0575, 0.7117, 0.8284], ["O", 0.8174, 0.0443, 0.6412], ["O", 0.3543, 0.4609, 0.8738], ["O", 0.774, 0.1208, 0.7309], ["Si", 0.0907, 0.5907, 0.8226], ["Al", 0.1061, 0.2897, 0.289], ["O", 0.9602, 0.807, 0.3021], ["O", 0.2528, 0.2188, 0.6099], ["O", 0.0896, 0.6574, 0.3193], ["O", 0.2813, 0.0514, 0.6792], ["O", 0.2447, 0.9653, 0.4668], ["Al", 0.1034, 0.5256, 0.3398], ["O", 0.1577, 0.5902, 0.5713], ["O", 0.6904, 0.3133, 0.6394], ["O", 0.6873, 0.2061, 0.8111], ["O", 0.4798, 0.6217, 0.262], ["Al", 0.5799, 0.8406, 0.8439], ["O", 0.2807, 0.6851, 0.2282], ["O", 0.8881, 0.4939, 0.5878], ["O", 0.6831, 0.6483, 0.551], ["O", 0.6915, 0.978, 0.8871], ["O", 0.4286, 0.2214, 0.3771], ["O", 0.1494, 0.6003, 0.7663], ["O", 0.2089, 0.9342, 0.3625], ["O", 0.6573, 0.4285, 0.7207], ["Si", 0.3521, 0.4825, 0.7439], ["O", 0.301, 0.3702, 0.7021], ["O", 0.1992, 0.6027, 0.8628], ["O", 0.6987, 0.7329, 0.461], ["O", 0.8564, 0.1273, 0.8204], ["O", 0.1858, 0.9837, 0.8806], ["Si", 0.7971, 0.8007, 0.7795], ["Al", 0.35, 0.6068, 0.858], ["O", 0.2394, 0.3149, 0.5102], ["Si", 0.343, 0.1471, 0.6326], ["O", 0.6312, 0.7543, 0.6258], ["O", 0.9851, 0.1338, 0.2573], ["Al", 0.586, 0.2354, 0.3899], ["Si", 0.2246, 0.5796, 0.6209], ["O", 0.2362, 0.5407, 0.4767], ["Si", 0.7605, 0.35, 0.5859], ["O", 0.3807, 0.6986, 0.6207], ["Si", 0.5403, 0.528, 0.2793], ["Al", 0.8452, 0.9945, 0.8623], ["O", 0.7766, 0.2233, 0.5607], ["O", 0.5907, 0.9473, 0.7913], ["O", 0.7359, 0.9477, 0.2096], ["Si", 0.6852, 0.7743, 0.4043], ["O", 0.4884, 0.8505, 0.4583], ["O", 0.3262, 0.8374, 0.5305], ["Al", 0.7482, 0.9801, 0.6968], ["O", 0.6851, 0.5464, 0.6383], ["Al", 0.5416, 0.3364, 0.4961], ["O", 0.4851, 0.1402, 0.7507], ["O", 0.9801, 0.4913, 0.4928], ["Al", 0.3086, 0.5702, 0.2598], ["O", 0.3386, 0.4354, 0.4117], ["O", 0.4917, 0.5002, 0.7661], ["Si", 0.2365, 0.1682, 0.4875], ["Si", 0.8315, 0.0891, 0.4237], ["O", 0.4861, 0.0571, 0.4108], ["O", 0.7487, 0.9365, 0.4078], ["O", 0.4581, 0.6374, 0.5074], ["O", 0.9559, 0.0015, 0.904], ["Si", 0.5317, 0.8166, 0.632], ["Si", 0.1769, 0.6971, 0.7194], ["Al", 0.3334, 0.002, 0.7315], ["O", 0.3826, 0.2056, 0.5075], ["Si", 0.281, 0.079, 0.8361], ["Si", 0.6154, 0.6142, 0.6056], ["O", 0.0949, 0.0608, 0.5156], ["O", 0.5317, 0.7031, 0.3869], ["Si", 0.1031, 0.5458, 0.4546], ["O", 0.7786, 0.7342, 0.3729], ["Al", 0.0165, 0.5888, 0.5477], ["O", 0.4766, 0.7401, 0.8954], ["Al", 0.1693, 0.2902, 0.5724], ["O", 0.9555, 0.8805, 0.7902], ["O", 0.4608, 0.4588, 0.3322], ["O", 0.5973, 0.3726, 0.8098], ["O", 0.2416, 0.4144, 0.7893], ["O", 0.2133, 0.4258, 0.6157], ["Al", 0.346, 0.3847, 0.6422], ["Al", 0.3195, 0.2946, 0.3726], ["Al", 0.6979, 0.2309, 0.5], ["O", 0.2298, 0.981, 0.786], ["O", 0.6577, 0.3406, 0.5412], ["O", 0.9542, 0.1306, 0.4616], ["O", 0.4644, 0.3024, 0.6516], ["Al", 0.3032, 0.0487, 0.4061], ["O", 0.1959, 0.7163, 0.4573], ["O", 0.7654, 0.132, 0.2915], ["O", 0.0636, 0.4883, 0.4014], ["Al", 0.4504, 0.9828, 0.5634], ["H", 0.2011, 0.6876, 0.2374], ["H", 0.664, 0.856, 0.2133], ["H", 0.0301, 0.1013, 0.2361], ["H", 0.4145, 0.3584, 0.2321], ["H", 0.6692, 0.9831, 0.9212], ["H", 0.4982, 0.7321, 0.9293], ["H", 0.1553, 0.888, 0.8785], ["H", 0.0386, 0.0017, 0.8966]]}, "structure_after_r2scan": {"lattice_angstrom": [[11.46, 0.0, 0.0], [-5.73, 9.924, 0.0], [0.0, 0.0, 27.094]], "sites_fractional": [["Mo", 0.1195, 0.675, 0.0664], ["Se", 0.7869, 0.3431, 0.0043], ["Se", 0.7848, 0.342, 0.1273], ["Mo", 0.2861, 0.0088, 0.0663], ["Se", 0.9534, 0.6753, 0.0045], ["Se", 0.9521, 0.6751, 0.1273], ["Mo", 0.1188, 0.1755, 0.0666], ["Se", 0.7852, 0.8409, 0.0047], ["Se", 0.788, 0.8424, 0.1274], ["Mo", 0.2843, 0.507, 0.0673], ["Se", 0.9525, 0.1758, 0.0051], ["Se", 0.9509, 0.1746, 0.1278], ["Mo", 0.4515, 0.8429, 0.0667], ["Se", 0.1196, 0.5081, 0.0052], ["Se", 0.1178, 0.508, 0.1283], ["Mo", 0.452, 0.3425, 0.0662], ["Se", 0.1202, 0.0098, 0.0054], ["Se", 0.1186, 0.008, 0.1277], ["Mo", 0.621, 0.6754, 0.0667], ["Se", 0.2847, 0.3419, 0.0052], ["Se", 0.2856, 0.341, 0.1284], ["Mo", 0.7855, 0.008, 0.0661], ["Se", 0.4523, 0.6743, 0.0074], ["Se", 0.4536, 0.6763, 0.128], ["Mo", 0.6189, 0.1771, 0.0652], ["Se", 0.2853, 0.8418, 0.0049], ["Se", 0.2854, 0.8422, 0.1281], ["Mo", 0.7858, 0.5087, 0.0658], ["Se", 0.4511, 0.1762, 0.0044], ["Se", 0.453, 0.1759, 0.1274], ["Mo", 0.9528, 0.8418, 0.0657], ["Se", 0.6189, 0.5089, 0.0048], ["Se", 0.62, 0.5086, 0.1278], ["Mo", 0.9521, 0.342, 0.0663], ["Se", 0.6182, 0.0082, 0.005], ["Se", 0.619, 0.0116, 0.1267], ["O", 0.1031, 0.2785, 0.8607], ["Si", 0.9687, 0.0807, 0.5194], ["Al", 0.353, 0.4663, 0.4739], ["Si", 0.7242, 0.0978, 0.787], ["Al", 0.8018, 0.0094, 0.2674], ["Al", 0.469, 0.7887, 0.7462], ["Si", 0.2527, 0.3384, 0.8384], ["Al", 0.1037, 0.802, 0.3278], ["O", 0.7502, 0.6389, 0.7825], ["Si", 0.639, 0.4005, 0.6637], ["O", 0.7795, 0.8717, 0.3005], ["O", 0.739, 0.2896, 0.3554], ["O", 0.1932, 0.2486, 0.3327], ["Si", 0.6318, 0.4881, 0.7694], ["O", 0.8175, 0.9771, 0.5373], ["O", 0.4105, 0.0808, 0.5949], ["O", 0.6432, 0.2996, 0.4516], ["Si", 0.5551, 0.2133, 0.8021], ["O", 0.4538, 0.7107, 0.8065], ["O", 0.172, 0.6181, 0.6663], ["O", 0.8986, 0.1989, 0.3828], ["O", 0.5299, 0.4753, 0.484], ["O", 0.7223, 0.1103, 0.4548], ["O", 0.4427, 0.1262, 0.8444], ["Al", 0.3664, 0.7177, 0.4909], ["Si", 0.6097, 0.6363, 0.501], ["Al", 0.0702, 0.8205, 0.781], ["O", 0.5812, 0.9448, 0.5917], ["O", 0.9987, 0.357, 0.3121], ["O", 0.9652, 0.4304, 0.8231], ["O", 0.2, 0.3967, 0.2436], ["Si", 0.5507, 0.003, 0.4537], ["O", 0.3916, 0.6261, 0.7184], ["O", 0.5456, 0.0707, 0.5079], ["O", 0.4726, 0.5018, 0.6006], ["O", 0.0716, 0.7516, 0.5284], ["O", 0.274, 0.2114, 0.8262], ["Si", 0.2047, 0.8279, 0.496], ["O", 0.5689, 0.8785, 0.6883], ["O", 0.3401, 0.8372, 0.7291], ["Si", 0.8172, 0.7593, 0.3134], ["Al", 0.4145, 0.5563, 0.3612], ["Al", 0.7805, 0.0609, 0.584], ["O", 0.7409, 0.8397, 0.8313], ["O", 0.7127, 0.6124, 0.2899], ["O", 0.0962, 0.7721, 0.722], ["Al", 0.9791, 0.2947, 0.8352], ["O", 0.2384, 0.161, 0.4281], ["O", 0.7565, 0.853, 0.7343], ["O", 0.01, 0.1995, 0.5609], ["O", 0.2874, 0.5592, 0.3257], ["O", 0.546, 0.3876, 0.2479], ["Si", 0.845, 0.2461, 0.3347], ["O", 0.0562, 0.703, 0.8241], ["O", 0.8188, 0.039, 0.6418], ["O", 0.3625, 0.4594, 0.8712], ["O", 0.7818, 0.1198, 0.733], ["Si", 0.0923, 0.5846, 0.8189], ["Al", 0.1075, 0.2812, 0.2877], ["O", 0.9711, 0.8054, 0.301], ["O", 0.2655, 0.2215, 0.6091], ["O", 0.1075, 0.6601, 0.316], ["O", 0.2898, 0.0528, 0.6786], ["O", 0.2544, 0.9641, 0.4667], ["Al", 0.1188, 0.5262, 0.3361], ["O", 0.1686, 0.5904, 0.5688], ["O", 0.7001, 0.3131, 0.6393], ["O", 0.6906, 0.2052, 0.8113], ["O", 0.486, 0.591, 0.2557], ["Al", 0.5815, 0.8375, 0.8449], ["O", 0.3125, 0.6914, 0.2294], ["O", 0.8982, 0.4876, 0.586], ["O", 0.6933, 0.6506, 0.5503], ["O", 0.6885, 0.9725, 0.889], ["O", 0.434, 0.2177, 0.3771], ["O", 0.151, 0.5948, 0.7624], ["O", 0.2157, 0.9312, 0.3626], ["O", 0.6723, 0.4319, 0.7207], ["Si", 0.36, 0.4837, 0.7417], ["O", 0.3051, 0.3705, 0.7002], ["O", 0.2026, 0.5986, 0.8584], ["O", 0.7075, 0.7354, 0.4606], ["O", 0.8568, 0.1242, 0.8235], ["O", 0.1892, 0.9929, 0.8806], ["Si", 0.8009, 0.7998, 0.7813], ["Al", 0.3537, 0.603, 0.8561], ["O", 0.2501, 0.3168, 0.5098], ["Si", 0.3546, 0.1498, 0.6324], ["O", 0.6406, 0.7533, 0.6263], ["O", 0.9853, 0.1203, 0.2594], ["Al", 0.5928, 0.2342, 0.389], ["Si", 0.2367, 0.5835, 0.6186], ["O", 0.2462, 0.54, 0.4747], ["Si", 0.7676, 0.3457, 0.5852], ["O", 0.3925, 0.7072, 0.6175], ["Si", 0.5537, 0.5114, 0.2799], ["Al", 0.8438, 0.9918, 0.8663], ["O", 0.7764, 0.2146, 0.5605], ["O", 0.594, 0.9456, 0.792], ["O", 0.7122, 0.9477, 0.2136], ["Si", 0.6986, 0.7768, 0.4033], ["O", 0.4961, 0.8484, 0.4575], ["O", 0.3356, 0.8373, 0.5308], ["Al", 0.7552, 0.9804, 0.6985], ["O", 0.6966, 0.547, 0.6375], ["Al", 0.5485, 0.3353, 0.4954], ["O", 0.4899, 0.1394, 0.7503], ["O", 0.9902, 0.4893, 0.4903], ["Al", 0.3207, 0.5598, 0.2567], ["O", 0.3484, 0.4342, 0.4108], ["O", 0.5008, 0.4999, 0.7616], ["Si", 0.2428, 0.1683, 0.4876], ["Si", 0.842, 0.0901, 0.4246], ["O", 0.4942, 0.0554, 0.4098], ["O", 0.7598, 0.9391, 0.4063], ["O", 0.4666, 0.6373, 0.5072], ["O", 0.9595, 0.0061, 0.9062], ["Si", 0.5435, 0.8175, 0.632], ["Si", 0.1845, 0.6984, 0.7175], ["Al", 0.3381, 0.0004, 0.7314], ["O", 0.3897, 0.2047, 0.5074], ["Si", 0.2857, 0.0791, 0.8352], ["Si", 0.627, 0.6146, 0.6049], ["O", 0.1028, 0.0615, 0.5167], ["O", 0.5462, 0.7021, 0.3845], ["Si", 0.114, 0.5457, 0.4523], ["O", 0.7968, 0.7388, 0.374], ["Al", 0.0248, 0.585, 0.5455], ["O", 0.4745, 0.7357, 0.8943], ["Al", 0.1793, 0.2928, 0.5717], ["O", 0.9604, 0.8796, 0.7887], ["O", 0.4699, 0.4516, 0.333], ["O", 0.5998, 0.3709, 0.8092], ["O", 0.2518, 0.4179, 0.7873], ["O", 0.2278, 0.4315, 0.6142], ["Al", 0.3569, 0.3865, 0.6413], ["Al", 0.3275, 0.2935, 0.3709], ["Al", 0.7043, 0.2289, 0.4989], ["O", 0.2347, 0.9781, 0.7858], ["O", 0.6656, 0.3395, 0.5406], ["O", 0.9603, 0.1291, 0.4639], ["O", 0.4755, 0.3049, 0.6523], ["Al", 0.3093, 0.0476, 0.4059], ["O", 0.2074, 0.7164, 0.4573], ["O", 0.7718, 0.1248, 0.2973], ["O", 0.0787, 0.4952, 0.3983], ["Al", 0.4599, 0.9837, 0.5623], ["H", 0.235, 0.6998, 0.2368], ["H", 0.6411, 0.8554, 0.2168], ["H", 0.0306, 0.0739, 0.2474], ["H", 0.4608, 0.3248, 0.2334], ["H", 0.6623, 0.9838, 0.9221], ["H", 0.4861, 0.7324, 0.9298], ["H", 0.1718, 0.9031, 0.8877], ["H", 0.0451, 0.0118, 0.9]]}, "definitions": "The barrier for holes is the channel's valence edge less the insulator's, and that for electrons is the insulator's conduction edge less the channel's. By our own rule, the glass's valence edge passes over one filled level for every 20 anions, which in oxides usually puts it 0.2 to 0.7 eV under the highest, and with nitrogen can put it further. Its conduction edge passes over up to as many empty levels that are spread over fewer than ten atoms.", "run_times": ["r²SCAN and HSE06 on the channel in our DFT code, 2 runs (3 to 12 atoms): 10 to 58 s each on 16 vCPUs (AMD EPYC).", "melt, quench and vibrations of the glass with PET-MAD, 6 runs (121 atoms): 1,973 to 2,787 s each on 4 vCPUs (AMD EPYC).", "r²SCAN relaxation of the glass in our DFT code, 6 runs (121 atoms): 88 to 274 s each on 16 vCPUs (AMD EPYC).", "levels of the glass in our DFT code, once with HSE06 and twice with dielectric-dependent PBE0, 6 runs (121 atoms): 221 to 248 s each on 16 vCPUs (AMD EPYC).", "melt and quench of the film with PET-MAD, 16 runs (155 atoms): 986 to 2,612 s each on 4 vCPUs (AMD EPYC, Intel Xeon).", "relaxation of the sheet on the film with PET-MAD and D3, 16 runs (191 atoms): 326 to 920 s each on 4 vCPUs (AMD EPYC, Intel Xeon).", "r²SCAN+rVV10 relaxation of the stack in our DFT code, 16 runs (191 atoms): 73 to 183 s each on 16 vCPUs (AMD EPYC, Intel Xeon)."]}